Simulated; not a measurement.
{"formula": "Mn2Ga5", "space_group": "P4/mbm", "property": "electric field gradients and quadrupole couplings", "method": {"name": "r²SCAN", "program": "dft", "known_error": "In our tests on 74 crystals, none a known magnet or with a U, 83 quadrupole couplings lay typically 10% from the measured ones, but small ones can be far off, and in four salts with nearly degenerate d orbitals Fe's Mössbauer splittings were mostly 1.6 to 3 times too large."}, "notes": ["The gradients are for atoms at rest. Vzz is the tensor's principal value of largest size. A coupling is the size of eQVzz/h, for the isotope's tabulated quadrupole moment Q (Stone, IAEA, INDC(NDS)-0833, 2021). A site's number counts its element's sites in the structure's order.", "The gradients are those of the magnetic state, whose order, uneven filling of the orbitals or slight distortion can give a site a gradient or an asymmetry that the structure's symmetry forbids. Where it makes a site's atoms differ, the largest is given. An NQR line leaves out the hyperfine field of that order, which would split it.", "The remaining notes are on the crystal's structure and ground state.", "r²SCAN can give a metal moments that are too large, or that the real one lacks, and can choose the wrong order."], "caution": "Some of these results are doubtful; see the notes after them.", "values": {"sites": {"Mn": {"Vzz_1e21_V_per_m2": -4.87, "asymmetry": 0.57, "isotope": "55Mn", "quadrupole_coupling_size_MHz": 38.9, "highest_NQR_line_MHz": 11.0}, "Ga1": {"Vzz_1e21_V_per_m2": -6.47, "asymmetry": 0.43, "Vzz_axis": "at right angles to c", "isotope": "69Ga", "quadrupole_coupling_size_MHz": 26.8, "highest_NQR_line_MHz": 13.8}, "Ga2": {"Vzz_1e21_V_per_m2": -5.94, "asymmetry": 0.77, "Vzz_axis": "at right angles to c", "isotope": "69Ga", "quadrupole_coupling_size_MHz": 24.6, "highest_NQR_line_MHz": 13.4}}}, "structure": {"cell": {"a": 8.781, "c": 2.696}, "sites": [["Mn", "4g", 0.1793, 0.6793, 0], ["Ga", "2c", 0, 0.5, 0.5], ["Ga", "8j", 0.0639, 0.2064, 0.5]], "relaxed_in": "r²SCAN", "starting_structure": "a measured one from the Crystallography Open Database"}, "ground_state": {"method": "r²SCAN", "program": "dft", "energy_above_hull_meV_per_atom": 18, "magnetic_order": "ferromagnetic", "kind_of_order_is_decided_in_this_method": false}, "notes_on_the_results": {"notes": ["By Löwdin's projections, Ga1's p orbital along the axis of Vzz holds 0.88 electrons, and the two across it 0.69 each on average; Ga2's p orbital along the axis of Vzz holds 0.86 electrons, and the two across it 0.69 each on average. These counts move charge from anions to cations, so they compare only between sites with like neighbours, and to about 0.03 electron. So small an imbalance says little about the gradient.", "At Mn, a coarser mesh of k-points may change the gradient by up to a quarter, or by 0.04 × 10²¹ V/m² where it is small.", "The remaining notes are on the crystal's structure and ground state.", "The magnetic order is undecided, since the lowest states are too close to rank with confidence."]}, "run_times": {"this_property": ["r²SCAN single point with electric field gradients, 2 runs (14 atoms, spin-polarised): 47 s (450 k-points) and 54 s (850 k-points) on 16 vCPUs (AMD EPYC).", "r²SCAN single point (14 atoms, 416 k-points, spin-polarised): 74 s on 16 vCPUs (AMD EPYC).", "Together these used 47 vCPU-minutes."]}}